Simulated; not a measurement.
{"formula": "K2InAlSe4", "space_group": "I-4", "property": "refractive index and optical absorption", "method": {"name": "r²SCAN+rVV10 by independent particles, moved to HSE06's gap, without excitons, local fields, phonons or spin–orbit coupling", "program": "dft", "known_error": "In our tests on 54 crystals with direct gaps over 1.2 eV, it missed the refractive index measured below the gap by 3% on average, while Abbe numbers were about a quarter too high, and absorption near the edge was often only half the measured."}, "notes": ["The onsets share the error of HSE06's gap. In our tests on 150 semiconductors to which it gave 1 to 4 eV, HSE06 missed the measured gap by 0.3 eV on average, and was up to about 1 eV too narrow in ionic ones.", "The remaining notes are on the crystal's structure and ground state.", "The gap in r²SCAN+rVV10 is typically 20 to 30% too narrow, by our tests."], "values": {"refractive_index_at_long_wavelengths": 2.2, "electronic_permittivity": 4.84, "refractive_index_at_589_nm": 2.33, "refractive_index_at_589_nm_by_polarisation": {"across c": 2.38, "along c": 2.23}, "birefringence_at_long_wavelengths": 0.146, "birefringence_at_589_nm": 0.15, "abbe_number": 11, "onset_of_direct_absorption_at_1_per_μm_eV": 2.99, "onset_above_band_gap_eV": 0.13, "onset_of_direct_absorption_at_10_per_μm_eV": 3.78, "direct_absorption_at_589_nm_per_μm": 0, "efficiency_of_an_ideal_solar_cell_0.5_μm_thick_by_direct_absorption_percent": 4.6}, "structure": {"cell": {"a": 7.388, "c": 8.71}, "sites": [["K", "2a", 0, 0, 0], ["K", "2c", 0, 0.5, 0.25], ["In", "2b", 0, 0, 0.5], ["Al", "2d", 0, 0.5, 0.75], ["Se", "8g", 0.1707, 0.2639, 0.6309]], "relaxed_in": "r²SCAN+rVV10", "starting_structure": "a calculated one from the Alexandria database"}, "ground_state": {"method": "r²SCAN+rVV10", "program": "dft", "energy_above_hull_meV_per_atom": 50, "magnetic_order": "none"}, "notes_on_the_results": {"notes": ["Every transition is moved up by 0.43 eV, which makes the least direct gap 2.86 eV, as in HSE06. That is also its band gap.", "The transition across r²SCAN+rVV10's least direct gap, at Γ, is allowed: its Kane energy 2|p|²/m is 2.13 eV, as a mean over polarisations (0.00 across c and 6.4 along c).", "Some polarisation reaches 1 per μm at 2.88 eV, and at 3.49 eV all of them do, a spread of 0.61 eV. By axis, it is first reached at 3.49 eV across c and 2.88 eV along c.", "Up to 10 eV, the mean ε₂, smoothed by 0.1 eV, has peaks of 6.5 at 4.3 eV, 7.0 at 5.4 eV and 7.7 at 6.6 eV.", "Sunlight (AM1.5G) offers 2.7 mA/cm² above the band gap of 2.86 eV, of which a film 500 nm thick on a mirror, with no reflection at its front, absorbs 2.0. With only the radiative loss of a perfect absorber with that gap, a film's efficiency would be 4.6%."]}, "run_times": {"this_property": ["HSE06 single point with band energies (8 atoms, 45 k-points, bands at 4 k-points): 10 s on 16 vCPUs (AMD EPYC).", "r²SCAN+rVV10 single point with independent-particle optics (8 atoms, 4×4×4 k-mesh, 92 bands, k·p interpolation between the k-points): 53 s on 4 vCPUs (Intel Xeon).", "r²SCAN+rVV10 single point with independent-particle optics (8 atoms, 4×4×4 k-mesh, 1 k-point for the optics, 16 empty bands): 31 s on 4 vCPUs (Intel Xeon).", "Together these used 8.3 vCPU-minutes."]}}